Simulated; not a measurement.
{"material": "amorphous As₃₅Se₄₅S₂₀", "family": "selector and phase-change alloys", "design": {"base": "Se", "second": "As", "second_percent": 35, "third": "S", "third_percent": 20, "fourth": null, "fourth_percent": 0}, "nominal_atomic_percent": {"As": 35.0, "S": 20.0, "Se": 45.0}, "method": "One cell of this glass, which learned potentials quenched from the melt and DFT then relaxed. One cell's values scatter about the glass's. The melts were cooled under a load, which was chosen to bring six trial glasses near their measured densities. So fast a quench leaves more disorder than a real glass has, and the composition may really crystallise or unmix. VASP then calculated the cells in r²SCAN+rVV10 at one k-point, without spin. A cell counts as relaxed if no force is over 0.15 eV/Å. A learned potential proposes how the ions follow a strain or a field, and directions in which it slides are pinned. That can leave one cell's modulus a fifth too high. The moduli are Voigt's averages, an upper bound. Neighbours are counted within 0.4 Å of the sum of their covalent radii but not across four-membered rings, and their means are over the atoms. The mean bond length averages each kind of bond's median. The formation energy is from the elements' crystals and molecules, whose runs had their own cutoff and k-meshes, with no correction. The electrons' responses are plain r²SCAN's. The spectrum is of independent electrons on a finer mesh, with the empty bands raised by HSE06's shift. Tauc's line is fitted where α is 100,000 to 400,000 per cm. The index is at 1550 nm, from that spectrum alone. The index leaves out the defects' absorption, below the Tauc gap or under 0.25 eV in r²SCAN. A nearly gapless cell's index can be a fifth from the others'.", "check_against_measurements": {"summary": "Against measurements on chalcogenide films and glasses, this method's mean error, and its root-mean-square error in a change, were: density 3% low and 4% (32 cases, and 1 with no value); Young's modulus 14% low and 20% (32 cases); index 7% high and 11% (18 cases); dielectric constant κ 4% high and 24% (8 cases, and 2 with no value); Tauc gap 22% low and 29% (27 cases). Over amorphous materials of all sorts, they were 1% high and 2% for 50 bond lengths, and 1% high and 13% for 53 coordination numbers. Between like materials the Tauc gap did no better than predicting no change. There were too few cases to judge dielectric constant κ. No formation energy or thermal conductivity was compared.", "properties": {"density": {"bar": "met", "least_change_taken_as_resolved": "10%"}, "Young's modulus": {"bar": "missed, with an error in a change of 20%, against a bar of 13% and 44% for predicting no change", "least_change_taken_as_resolved": "22%"}, "refractive index": {"bar": "missed, with an error in a change of 11%, against a bar of 3.5% and 22% for predicting no change", "least_change_taken_as_resolved": "13%"}, "mean bond length": {"bar": "missed, with an error in a change of 2.7% among films, against a bar of 2% and 22% for predicting no change", "least_change_taken_as_resolved": "4%"}, "mean coordination number": {"bar": "missed, with an error in a change of 13% (15% among films), against a bar of 10% and 69% for predicting no change", "least_change_taken_as_resolved": "17%"}}, "failed": {"Tauc gap, between like materials": "an error in a change of 29%, against a bar of 9% and 24% for predicting no change"}}, "atoms_in_the_cell": {"As": 36, "S": 20, "Se": 46}, "density_g_per_cm3": 3.903, "youngs_modulus_gpa": 13.181, "mean_coordination": 2.353, "mean_bond_length_angstrom": 2.375, "formation_energy_ev_per_atom": -0.02, "static_dielectric_constant": 11.76, "refractive_index": 2.689, "tauc_gap_ev": 1.727, "bulk_modulus_gpa": 11.915, "shear_modulus_gpa": 5.01, "electronic_dielectric_constant": 7.086, "hse06_gap_between_levels_at_gamma_ev": 1.334, "failures": [], "structure_from_the_learned_potential": {"cubic_cell_side_angstrom": 14.314, "positions_angstrom": {"As": [[2.511, 1.32, 11.422], [13.052, 0.795, 1.504], [1.02, 7.156, 12.479], [7.147, 8.633, 13.67], [2.86, 0.614, 6.92], [6.142, 5.792, 0.406], [10.001, 11.055, 3.708], [0.562, 3.228, 7.786], [6.722, 12.979, 11.936], [0.86, 8.985, 3.216], [11.549, 11.677, 9.689], [8.84, 4.831, 2.418], [7.212, 4.336, 10.654], [6.975, 11.514, 2.296], [1.865, 6.693, 7.403], [11.514, 9.511, 6.847], [8.73, 7.624, 5.819], [11.648, 13.267, 12.729], [1.296, 12.393, 13.075], [7.864, 8.776, 8.787], [7.528, 2.261, 13.695], [0.751, 2.277, 4.117], [9.738, 0.158, 2.138], [2.795, 9.926, 6.41], [4.828, 12.58, 4.811], [4.926, 6.149, 5.201], [4.317, 13.041, 9.625], [5.058, 2.589, 13.291], [0.136, 9.937, 8.784], [11.663, 7.224, 12.66], [3.689, 9.426, 13.19], [7.355, 3.549, 4.971], [14.249, 5.082, 2.448], [8.516, 2.09, 8.261], [13.313, 2.017, 12.387], [3.782, 6.963, 2.275]], "S": [[7.32, 14.083, 13.725], [5.457, 0.226, 10.896], [7.03, 6.216, 2.474], [12.674, 6.408, 3.382], [9.182, 4.895, 4.769], [12.956, 0.102, 11.248], [10.959, 7.391, 6.322], [5.639, 8.703, 11.986], [11.78, 2.728, 9.19], [2.101, 8.982, 11.634], [0.731, 2.704, 11.099], [8.424, 9.7, 6.821], [4.813, 11.259, 2.958], [12.289, 11.252, 11.771], [8.939, 9.364, 12.479], [13.54, 8.322, 13.235], [4.067, 6.195, 7.282], [2.34, 10.486, 8.53], [1.827, 7.803, 1.525], [0.447, 11.006, 2.283]], "Se": [[8.366, 1.612, 5.919], [10.154, 3.929, 8.353], [8.179, 12.216, 8.616], [5.042, 14.203, 7.612], [13.835, 4.842, 0.058], [14.287, 6.522, 10.399], [4.541, 8.326, 4.151], [5.015, 4.356, 11.656], [0.541, 5.062, 6.208], [11.277, 9.306, 9.264], [2.006, 13.8, 9.912], [11.709, 3.487, 11.334], [8.114, 4.893, 13.771], [13.129, 12.887, 0.289], [4.315, 0.177, 3.4], [11.777, 0.129, 3.418], [6.278, 10.748, 0.149], [5.228, 9.986, 6.617], [5.59, 9.656, 8.938], [11.558, 5.264, 14.147], [13.896, 8.951, 6.63], [8.833, 12.86, 4.938], [3.163, 5.225, 3.828], [2.515, 12.056, 5.25], [8.133, 9.6, 3.242], [1.913, 0.363, 13.578], [12.935, 3.281, 3.29], [10.564, 1.345, 0.29], [3.705, 11.774, 12.611], [3.912, 1.817, 5.052], [8.199, 2.281, 11.424], [2.953, 2.754, 8.013], [7.633, 6.595, 7.72], [12.897, 8.451, 2.594], [8.835, 13.296, 10.617], [7.745, 2.697, 2.735], [4.692, 3.867, 0.941], [1.949, 5.586, 9.549], [0.77, 0.212, 2.959], [2.142, 11.453, 0.867], [9.92, 12.041, 1.509], [6.519, 3.362, 8.493], [13.532, 12.119, 8.372], [9.869, 12.977, 7.047], [14.169, 1.495, 6.232], [10.414, 8.778, 14.023]]}}, "structure_relaxed_by_dft": {"cubic_cell_side_angstrom": 14.367, "positions_angstrom": {"As": [[2.499, 1.271, 11.522], [13.006, 0.596, 1.179], [1.101, 7.307, 12.575], [7.218, 8.8, 13.742], [2.811, 0.665, 7.084], [6.03, 5.803, 0.365], [9.885, 11.138, 3.776], [0.632, 3.422, 8.065], [6.775, 13.008, 11.779], [0.733, 9.022, 3.203], [11.57, 11.748, 9.465], [8.787, 4.993, 2.058], [7.393, 4.236, 10.621], [6.817, 11.618, 2.393], [2.002, 6.767, 7.542], [11.476, 9.461, 6.713], [8.916, 7.257, 5.641], [11.662, 13.327, 12.468], [1.293, 12.309, 13.099], [7.935, 8.696, 8.608], [7.473, 1.984, 13.694], [0.751, 2.461, 4.483], [10.053, 0.181, 2.605], [2.802, 9.871, 6.439], [4.44, 12.641, 4.708], [4.923, 6.152, 5.196], [4.246, 13.028, 9.737], [5.008, 2.537, 13.256], [0.07, 9.957, 8.718], [11.785, 7.446, 12.746], [3.784, 9.501, 13.259], [7.658, 3.761, 5.013], [0.036, 5.051, 2.36], [8.742, 2.093, 8.233], [13.368, 1.94, 12.454], [3.696, 7.001, 2.282]], "S": [[7.474, 14.053, 13.653], [5.38, 0.216, 10.969], [6.93, 6.283, 2.428], [12.833, 6.301, 3.394], [9.515, 5.009, 4.901], [13.124, 0.118, 11.146], [11.109, 7.276, 6.315], [5.7, 8.906, 12.038], [11.855, 2.738, 9.342], [2.188, 9.098, 11.691], [0.789, 2.739, 11.297], [8.519, 9.67, 6.726], [4.627, 11.217, 2.992], [12.271, 11.324, 11.583], [8.99, 9.563, 12.533], [13.675, 8.496, 13.357], [4.174, 6.156, 7.33], [2.333, 10.398, 8.556], [1.757, 7.901, 1.5], [0.267, 11.074, 2.291]], "Se": [[8.634, 1.732, 5.875], [10.308, 3.987, 8.425], [8.224, 11.961, 8.595], [4.93, 14.077, 7.638], [13.81, 4.865, 14.352], [0.032, 6.599, 10.523], [4.547, 8.331, 4.12], [5.234, 4.394, 11.743], [0.625, 5.136, 6.374], [11.324, 9.363, 9.128], [1.942, 13.81, 9.977], [11.801, 3.492, 11.476], [8.175, 4.935, 14.004], [12.975, 12.768, 0.056], [3.468, 0.383, 3.397], [12.338, 14.163, 3.404], [6.302, 10.911, 0.163], [5.259, 10.165, 6.561], [5.663, 9.689, 8.819], [11.588, 5.524, 14.288], [13.969, 8.948, 6.584], [8.773, 12.968, 4.992], [3.065, 5.291, 3.88], [2.237, 11.995, 5.323], [8.016, 9.705, 3.236], [1.85, 0.257, 13.637], [13.165, 3.172, 3.256], [10.77, 1.339, 0.565], [3.725, 11.885, 12.803], [3.867, 1.871, 5.176], [8.339, 2.203, 11.506], [3.002, 2.752, 8.256], [7.718, 6.467, 7.577], [12.868, 8.347, 2.576], [8.781, 13.418, 10.45], [7.847, 2.862, 2.755], [4.731, 3.794, 0.918], [2.033, 5.664, 9.709], [1.015, 0.219, 3.506], [2.012, 11.542, 0.952], [9.779, 12.307, 1.66], [6.633, 3.198, 8.554], [13.595, 12.168, 8.216], [9.836, 12.921, 7.097], [14.059, 1.758, 6.52], [10.489, 9.007, 14.063]]}}, "run_times": ["melt and quench on a learned NEP in LAMMPS, and an anneal on PET-MAD-S 1.6, 6 runs (98 to 102 atoms): 1,254 to 1,806 s each on 4 vCPUs (AMD EPYC).", "r²SCAN+rVV10 relaxation in VASP, 6 runs (98 to 102 atoms): 497 to 2,151 s each on 16 vCPUs (AMD EPYC).", "r²SCAN response to a field in VASP, 4 runs (98 to 102 atoms): 1,956 to 2,791 s each on 16 vCPUs (AMD EPYC).", "r²SCAN+rVV10 force constants in VASP, 4 runs (98 to 102 atoms): 728 to 1,399 s each on 16 vCPUs (AMD EPYC).", "r²SCAN+rVV10 elastic constants in VASP, 6 runs (98 to 102 atoms): 788 to 1,705 s each on 16 vCPUs (AMD EPYC, Intel Xeon).", "HSE06 levels in VASP, 4 runs (98 to 102 atoms): 197 to 268 s each on 16 vCPUs (AMD EPYC).", "r²SCAN optical spectrum in VASP, 4 runs (98 to 102 atoms): 378 to 904 s each on 16 vCPUs (AMD EPYC, Intel Xeon)."]}